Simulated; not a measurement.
{"formula": "Pd4Cu2Zn", "space_group": "P1", "property": "plasma frequency and Fermi velocity", "method": {"name": "r²SCAN", "program": "The DFT code and BoltzTraP2 26.3.1", "known_error": "In our tests on 28 metals, its plasma frequencies missed the measured ones by 13% in the median and were mostly too high, most of all in the magnets Fe and FeSn, at 1.7 and 2.6 times the measured."}, "notes": ["BoltzTraP2 interpolated the bands from 11402 irreducible k-points. The sums over the Fermi surface are at 300 K, without spin–orbit coupling. The plasma frequency is Drude's, unscreened. All electrons are taken to have one mean free path λ, which isn't calculated. Correlations that make electrons heavier are left out."], "structure": {"cell": {"a": 4.791, "b": 6.435, "c": 6.913, "alpha": 68.28, "beta": 80.79, "gamma": 81.06}, "sites": [["Pd", "1a", 0, 0, 0], ["Pd", "1a", 0.0024, 0.3622, 0.6419], ["Pd", "1a", 0.3318, 0.4368, 0.2875], ["Pd", "1a", 0.4652, 0.9651, 0.2011], ["Pd", "1a", 0.4797, 0.6048, 0.587], ["Pd", "1a", 0.5353, 0.1407, 0.7674], ["Pd", "1a", 0.8467, 0.1692, 0.3587], ["Pd", "1a", 0.9084, 0.7541, 0.7592], ["Cu", "1a", 0.0051, 0.7655, 0.3864], ["Cu", "1a", 0.1792, 0.3697, 0.9765], ["Cu", "1a", 0.389, 0.7317, 0.9188], ["Cu", "1a", 0.6766, 0.3677, 0.9778], ["Zn", "1a", 0.2989, 0.0156, 0.5454], ["Zn", "1a", 0.8082, 0.6056, 0.1759]], "relaxed_in": "r²SCAN", "starting_structure": "a calculated one from the Alexandria database"}, "values": {"plasma_frequency_eV": 3.88, "rms_fermi_velocity_1e5_m_per_s": 4.7, "resistivity_times_mean_free_path_1e-16_ohm_m2": 16.2, "lowest_plasma_frequency_eV": 3.64, "highest_plasma_frequency_eV": 4.1, "resistivity_times_mean_free_path_along_best_axis_1e-16_ohm_m2": 14.9, "resistivity_times_mean_free_path_along_worst_axis_1e-16_ohm_m2": 18.3}, "ground_state": {"method": "r²SCAN", "program": "dft", "energy_above_hull_meV_per_atom": 82, "magnetic_order": "none"}, "notes_on_the_results": {"notes": ["The plasma frequency is 4.10 eV at 17° from [01−1], 3.89 at 18° from a and 3.64 at 6° from [1−1−1], with a root mean square of 3.88. On their own k-mesh, these sums have 0.36 states per eV and atom at the Fermi level.", "The resistivity times λ is 14.9 × 10⁻¹⁶ Ω m² at 11° from [01−1], 15.8 at 17° from a and 18.3 at 5° from [1−1−1], with a harmonic mean of 16.2."]}, "run_times": {"this_property": ["r²SCAN single point with band energies, 32 runs (14 atoms, 240 k-points): from 46 s (bands at 212 k-points) to 3.8 min (bands at 488 k-points) on 16 vCPUs (Intel Xeon), summing to 58 min.", "BoltzTraP2, band interpolation and Boltzmann transport, 3 runs (14 atoms, 8 bands): from 5 s (212 irreducible k-points) to 11 s (1,464 irreducible k-points) on 4 vCPUs (AMD EPYC), summing to 21 s.", "BoltzTraP2, band interpolation and Boltzmann transport, 2 runs (14 atoms, 8 bands): 33 s (4,051 irreducible k-points) and 5.5 min (11,402 irreducible k-points) on 32 vCPUs (Intel Xeon).", "Together these used 19 vCPU-hours."]}}